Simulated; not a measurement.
{"formula": "Cu2PdSiTe4", "space_group": "I-42m", "property": "band gap", "method": {"name": "HSE06, without phonons or spin–orbit coupling", "program": "dft", "known_error": "In our tests HSE06 closed several narrow gaps, of up to 0.3 eV, and an optical one of 0.75 eV. A zero can also be false where the real crystal has a lower symmetry."}, "notes": ["The calculation keeps the crystal's symmetry, so it could miss a gap that needs orbitals or charges to order, or atoms to pair."], "structure": {"cell": {"a": 6.024, "c": 11.351}, "sites": [["Cu", "4d", 0, 0.5, 0.25], ["Pd", "2a", 0, 0, 0], ["Si", "2b", 0, 0, 0.5], ["Te", "8i", 0.2446, 0.2446, 0.3715]], "relaxed_in": "r²SCAN+rVV10", "starting_structure": "a calculated one from the Alexandria database"}, "values": {"band_gap_eV": 0.0, "band_gap_with_spin_orbit_eV": null}, "ground_state": {"method": "r²SCAN+rVV10", "program": "dft", "energy_above_hull_meV_per_atom": 111, "band_gap_eV": 0.0, "band_gap_with_spin_orbit_eV": 0.0, "magnetic_order": "none"}, "notes_on_the_results": {"notes": ["HSE06 with spin–orbit coupling wasn't run, since so plain a metal would have no gap with it either."]}, "run_times": {"this_property": ["HSE06 single point with band energies (8 atoms, 75 k-points, bands at 6 k-points): 26 s on 16 vCPUs (AMD EPYC).", "HSE06 single point (8 atoms, 75 k-points): 28 s on 16 vCPUs (Intel Xeon).", "Together these used 14 vCPU-minutes."]}}